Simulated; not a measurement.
{"formula": "C36H24N6O8S4Zn2", "space_group": "P-1", "property": "electric field gradients and quadrupole couplings", "method": {"name": "r²SCAN+rVV10", "program": "dft", "known_error": "In our tests on 74 crystals, 83 quadrupole couplings of various elements lay typically 10% from the measured ones, and within 25% four times in five, though small ones can be far off."}, "notes": ["The gradients are for atoms at rest. Vzz is the tensor's principal value of largest size. A coupling is the size of eQVzz/h, for the isotope's tabulated quadrupole moment Q (Stone, IAEA, INDC(NDS)-0833, 2021). A site's number counts its element's sites in the structure's order.", "Our tests had no ²H, and no ¹⁴N in a molecule. Where water or a CH₃, NH₃ or NH₄ group turns, a measured coupling is an average, and can be far smaller.", "The remaining notes are on the crystal's structure and ground state.", "The gap in r²SCAN+rVV10 is typically 20 to 30% too narrow, by our tests."], "caution": "Some of these results are doubtful; see the notes after them.", "values": {"sites": {"N1": {"Vzz_1e21_V_per_m2": -9.38, "asymmetry": 0.12, "Vzz_axis": "at 59° to its shortest bond (to C)", "isotope": "14N", "quadrupole_coupling_size_MHz": 4.64, "highest_NQR_line_MHz": 3.62}, "N2": {"Vzz_1e21_V_per_m2": -6.34, "asymmetry": 0.07, "Vzz_axis": "at 59° to its shortest bond (to C)", "isotope": "14N", "quadrupole_coupling_size_MHz": 3.13, "highest_NQR_line_MHz": 2.41}, "N3": {"Vzz_1e21_V_per_m2": -9.53, "asymmetry": 0.15, "Vzz_axis": "at 58° to its shortest bond (to C)", "isotope": "14N", "quadrupole_coupling_size_MHz": 4.71, "highest_NQR_line_MHz": 3.71}, "H1": {"Vzz_1e21_V_per_m2": 2.67, "asymmetry": 0.02, "isotope": "2H", "quadrupole_coupling_size_MHz": 0.184, "highest_NQR_line_MHz": 0.139}, "H2": {"Vzz_1e21_V_per_m2": 2.8, "asymmetry": 0.01, "isotope": "2H", "quadrupole_coupling_size_MHz": 0.194, "highest_NQR_line_MHz": 0.146}, "H3": {"Vzz_1e21_V_per_m2": 2.85, "asymmetry": 0.07, "isotope": "2H", "quadrupole_coupling_size_MHz": 0.197, "highest_NQR_line_MHz": 0.151}, "H4": {"Vzz_1e21_V_per_m2": 2.77, "asymmetry": 0.07, "isotope": "2H", "quadrupole_coupling_size_MHz": 0.191, "highest_NQR_line_MHz": 0.147}, "H5": {"Vzz_1e21_V_per_m2": 2.71, "asymmetry": 0.03, "isotope": "2H", "quadrupole_coupling_size_MHz": 0.187, "highest_NQR_line_MHz": 0.142}, "H6": {"Vzz_1e21_V_per_m2": 2.89, "asymmetry": 0.07, "isotope": "2H", "quadrupole_coupling_size_MHz": 0.2, "highest_NQR_line_MHz": 0.153}, "H7": {"Vzz_1e21_V_per_m2": 2.78, "asymmetry": 0.03, "isotope": "2H", "quadrupole_coupling_size_MHz": 0.192, "highest_NQR_line_MHz": 0.145}, "H8": {"Vzz_1e21_V_per_m2": 2.82, "asymmetry": 0.05, "isotope": "2H", "quadrupole_coupling_size_MHz": 0.195, "highest_NQR_line_MHz": 0.149}, "H9": {"Vzz_1e21_V_per_m2": 2.85, "asymmetry": 0.07, "isotope": "2H", "quadrupole_coupling_size_MHz": 0.197, "highest_NQR_line_MHz": 0.151}, "H10": {"Vzz_1e21_V_per_m2": 2.88, "asymmetry": 0.08, "isotope": "2H", "quadrupole_coupling_size_MHz": 0.199, "highest_NQR_line_MHz": 0.153}, "H11": {"Vzz_1e21_V_per_m2": 2.81, "asymmetry": 0.05, "isotope": "2H", "quadrupole_coupling_size_MHz": 0.194, "highest_NQR_line_MHz": 0.148}, "H12": {"Vzz_1e21_V_per_m2": 2.79, "asymmetry": 0.07, "isotope": "2H", "quadrupole_coupling_size_MHz": 0.193, "highest_NQR_line_MHz": 0.148}, "Zn": {"Vzz_1e21_V_per_m2": 3.26, "asymmetry": 0.43, "isotope": "67Zn", "quadrupole_coupling_size_MHz": 9.63, "highest_NQR_line_MHz": 2.79}, "C1": {"Vzz_1e21_V_per_m2": 4.07, "asymmetry": 0.07}, "C2": {"Vzz_1e21_V_per_m2": 2.72, "asymmetry": 0.1}, "C3": {"Vzz_1e21_V_per_m2": -0.91, "asymmetry": 0.74}, "C4": {"Vzz_1e21_V_per_m2": 2.18, "asymmetry": 0.44}, "C5": {"Vzz_1e21_V_per_m2": -2.09, "asymmetry": 0.95}, "C6": {"Vzz_1e21_V_per_m2": 3.36, "asymmetry": 0.82}, "C7": {"Vzz_1e21_V_per_m2": 3.89, "asymmetry": 0.2}, "C8": {"Vzz_1e21_V_per_m2": 3.09, "asymmetry": 0.58}, "C9": {"Vzz_1e21_V_per_m2": 2.32, "asymmetry": 0.27}, "C10": {"Vzz_1e21_V_per_m2": 2.18, "asymmetry": 0.29}, "C11": {"Vzz_1e21_V_per_m2": 4.09, "asymmetry": 0.1}, "C12": {"Vzz_1e21_V_per_m2": 2.09, "asymmetry": 1.0}, "C13": {"Vzz_1e21_V_per_m2": 3.55, "asymmetry": 0.41}, "C14": {"Vzz_1e21_V_per_m2": 2.72, "asymmetry": 0.12}, "C15": {"Vzz_1e21_V_per_m2": 2.09, "asymmetry": 0.47}, "C16": {"Vzz_1e21_V_per_m2": 3.04, "asymmetry": 0.81}, "C17": {"Vzz_1e21_V_per_m2": 3.28, "asymmetry": 0.54}, "C18": {"Vzz_1e21_V_per_m2": 3.49, "asymmetry": 0.37}, "O1": {"Vzz_1e21_V_per_m2": -11.2, "asymmetry": 0.89, "isotope": "17O", "quadrupole_coupling_size_MHz": 6.96, "highest_NQR_line_MHz": 1.87}, "O2": {"Vzz_1e21_V_per_m2": -10.1, "asymmetry": 0.92, "isotope": "17O", "quadrupole_coupling_size_MHz": 6.26, "highest_NQR_line_MHz": 1.68}, "O3": {"Vzz_1e21_V_per_m2": -11.0, "asymmetry": 0.91, "isotope": "17O", "quadrupole_coupling_size_MHz": 6.81, "highest_NQR_line_MHz": 1.83}, "O4": {"Vzz_1e21_V_per_m2": -12.1, "asymmetry": 0.79, "isotope": "17O", "quadrupole_coupling_size_MHz": 7.47, "highest_NQR_line_MHz": 2.05}, "S1": {"Vzz_1e21_V_per_m2": -24.4, "asymmetry": 0.88, "isotope": "33S", "quadrupole_coupling_size_MHz": 41.0, "highest_NQR_line_MHz": 23.0}, "S2": {"Vzz_1e21_V_per_m2": -24.7, "asymmetry": 0.87, "isotope": "33S", "quadrupole_coupling_size_MHz": 41.4, "highest_NQR_line_MHz": 23.1}}}, "structure": {"cell": {"a": 7.982, "b": 10.317, "c": 12.02, "alpha": 68.58, "beta": 76.69, "gamma": 82.31}, "sites": [["N", "2i", -0.0031, 0.4027, 0.2179], ["N", "2i", 0.275, 0.964, 0.8079], ["N", "2i", 0.3251, 0.6217, 0.5181], ["H", "2i", 0.0296, 0.1557, 0.4517], ["H", "2i", 0.0461, 0.7519, 0.0225], ["H", "2i", 0.0591, 0.8689, 0.3207], ["H", "2i", 0.0615, 0.0776, 0.8647], ["H", "2i", 0.1755, 0.027, 0.4131], ["H", "2i", 0.1391, 0.3761, 0.4708], ["H", "2i", 0.1849, 0.5487, 0.2592], ["H", "2i", 0.2382, 0.3022, 0.2184], ["H", "2i", 0.2811, 0.5972, 0.9559], ["H", "2i", 0.3714, 0.8899, 0.5501], ["H", "2i", 0.4194, 0.804, 0.3864], ["H", "2i", 0.4781, 0.8513, 0.7396], ["Zn", "2i", 0.3867, 0.9515, 0.9465], ["C", "2i", 0.0339, 0.7088, 0.9552], ["C", "2i", 0.0601, 0.0678, 0.6889], ["C", "2i", 0.076, 0.0463, 0.4857], ["C", "2i", 0.1152, 0.2623, 0.0938], ["C", "2i", 0.1425, 0.5698, 0.8312], ["C", "2i", 0.1265, 0.0391, 0.7923], ["C", "2i", 0.1479, 1.0172, 0.5974], ["C", "2i", 0.1236, 0.3218, 0.1791], ["C", "2i", 0.1648, 0.6228, 0.9183], ["C", "2i", 0.2004, 0.4725, 0.4485], ["C", "2i", 0.2268, 0.568, 0.331], ["C", "2i", 0.2526, 0.5046, 0.5385], ["C", "2i", 0.2599, 0.1697, 0.0575], ["C", "2i", 0.2999, 0.9356, 0.6163], ["C", "2i", 0.3087, 0.6895, 0.3068], ["C", "2i", 0.3595, 0.9126, 0.7216], ["C", "2i", 0.355, 0.7102, 0.4037], ["C", "2i", 0.3516, 0.7951, 0.1825], ["O", "2i", 0.2267, 0.0931, 0.0048], ["O", "2i", 0.2829, 0.7911, 0.0989], ["O", "2i", 0.4033, 0.1738, 0.0832], ["O", "2i", 0.4556, 0.884, 0.1687], ["S", "2i", 0.2179, 0.3784, 0.6879], ["S", "2i", 0.3149, 0.46, 0.7868]], "relaxed_in": "r²SCAN+rVV10", "starting_structure": "a measured one from the Crystallography Open Database"}, "ground_state": {"method": "r²SCAN+rVV10", "program": "dft", "energy_above_hull_meV_per_atom": 241, "magnetic_order": "none"}, "notes_on_the_results": {"notes": ["By Löwdin's projections, N1's p orbital along the axis of Vzz holds 1.61 electrons, and the two across it 1.15 each on average; N2's p orbital along the axis of Vzz holds 1.59 electrons, and the two across it 1.20 each on average; N3's p orbital along the axis of Vzz holds 1.61 electrons, and the two across it 1.15 each on average. These counts move charge from anions to cations, so they compare only between sites with like neighbours, and to about 0.03 electron. In our tests such counts followed large changes of a gradient, but not always those of about 10%.", "Where the asymmetry is near 1, Vzz's sign and axis say little.", "The remaining notes are on the crystal's structure and ground state.", "Its volume ends 8% smaller than in the measured structure from which it began. The calculation leaves out thermal and zero-point expansion."]}, "run_times": {"this_property": ["r²SCAN+rVV10 single point with electric field gradients (80 atoms, 45 k-points): 52 s on 16 vCPUs (AMD EPYC).", "r²SCAN+rVV10 single point (80 atoms, 45 k-points): 79 s on 16 vCPUs (AMD EPYC).", "Together these used 35 vCPU-minutes."]}}